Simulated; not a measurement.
{"film": "amorphous In–Zn oxide (In:Zn = 1:2)", "defect": "one added H", "method": "Plane-wave PAW DFT in VASP 6.6.1, with the potentials In_d, Ga_d_GW, Zn, O and H, at 450 eV, in a periodic amorphous cell of about 72 metal atoms, made self-consistent at the one k-point (¼, ¼, ¼). Each run begins with a rough one in PBEsol, which in a charged cell gives a BRMIX warning, as it starts from neutral atoms. Every run is a single point at a structure that r²SCAN relaxed in our DFT code, in a cell that a learned potential had quenched. A defect's structure is a minimum from a search about one site. It needn't be the lowest there, nor its charge the stable one. The cell has one defect for about 100 O, and a uniform background cancels any charge. Its O are matched to the perfect film's by the least movement, which also names any vacant site, and a distance from the defect is from the nearest of that site and its H. r²SCAN and LAK are meta-GGAs, and HSE06 is a screened hybrid. A shift is a core electron's binding energy, as XPS sees it, less its element's mean in the perfect cell. An initial-state shift has no hole, and is that of the depth of r²SCAN's 1s level, for the metals too. A shift with the hole comes from the cost in total energy of taking an electron from one atom's O 1s, In 3d, Ga 2p or Zn 2p shell and out of the cell, while the valence electrons relax, without spin, and the atoms and the other core electrons are held. That cost less the 1s level's depth is set against its mean over eight O, or two atoms of that metal, drawn at random from the perfect cell, and the difference is added to the initial-state shift. A defect's cell is aligned with the perfect one on the levels of the half of the atoms that lie furthest from the defect. The atoms described are any hydroxyl's O, the nearest metal to any H on metal and, where electrons are trapped, the nearby metal or pair of metals whose spheres gain most s electrons in r²SCAN. Beside an H, those must also match the metals that hold the electrons in our DFT code. If that leaves no O or no metal, the most changed one is added, which is that within 4 Å whose 1s level the defect moves most, up or down. In, Ga and Zn count as bonded to O within 2.65, 2.35 and 2.5 Å, and to H within 2.45, 2.2 and 2.25, and H to O within 1.3.", "film's_making": "The film is modelled by 7 cubic, periodic and stoichiometric cells of 156 atoms, with no surface and no hydrogen of their own. A learned potential cooled each from a melt, at 10 K/ps from 1,900 to 700 K, at no pressure. 1 more of this film's cells was dropped for beginning to crystallise. r²SCAN relaxed the cells to zero pressure, though a cube keeps a shear stress of about 1 GPa, and aged them: it put a vacancy (neutral, and +2) or a proton at each O, or a hydride beside each metal atom, relaxed, undid that and relaxed again, and kept any form that was over 0.04 eV lower with no O–O or metal–metal bond. A wider search can still find lower ones. A sputtered or ALD film isn't made so, and its structure may differ.", "known_errors": "An initial-state shift can have the wrong sign beside a defect: in our first 450 or so defects, r²SCAN's hole added 0.4 to 1.0 eV at a hydroxyl, and took 0.3 to 1.0 eV from a metal with trapped electrons, 0.2 ± 0.1 from a hydride's metal and 0.1 ± 0.2 from an O beside a vacancy. Beside a charged defect that was alone, with no free carriers, the shifts would be roughly 0.2 eV higher for each positive charge and lower for each negative one, which can be 100% of them, and that isn't added. The few drawn atoms leave the zero of the shifts with a hole unsure by about 0.04 eV, or 8% of a shift of 0.5 eV. In five defects' cells, a cutoff of 600 eV or four k-points moved r²SCAN's shifts by at most 0.01 eV, or 2% of their mean size. Between gases, such shifts were within about 5% of those of PySCF with all electrons, though each metal had only two or three gases. No larger cell was tried, and no second code has repeated a film.", "lab_check": "Against hydroxyls' measured O 1s shifts in eight crystalline hydroxides and oxyhydroxides, r²SCAN's were 14% (0.16 eV) off on average, mostly too small, which passes our bar of 25%. LAK's and HSE06's were 12% off. In amorphous InGaZnO₄, ZnGa₂O₄ and ZnAl₂O₄, seven separations of O 1s from a metal's line, less the same in that metal's own oxide, were 92% (0.23 eV) off in r²SCAN, which misses that bar, though the sources themselves scatter by 0.1 to 0.3 eV. The shifts of metal–metal bonds in GaSe and InSe had the right sign and were 33% too small, but are too few for a test. No shift at a vacancy or a hydride was checked.", "series": "XPS shifts: added H atoms in amorphous In–Zn oxide (In:Zn = 1:2)", "cell": {"name": "cell 2, site 115", "atoms_with_no_defect": "In24 Zn48 O84", "side_Å": 12.53, "film's_density_g/cm³": 6.17}, "charge": "−1", "hydrogen_is": "H on metal", "atoms_within_4_Å_of_the_defect_or_described_below,_by_their_numbers_in_this_cell,_xyz_in_Å": "H 156: 0.00 0.00 0.00; Zn 61: -0.83 -0.98 0.96; In 5: 0.47 -1.62 -1.49; O 130: 0.46 0.21 -2.39; In 15: 1.24 0.78 1.98; O 83: 1.58 2.01 0.15; O 92: 0.76 -1.42 2.11; O 91: -1.15 -2.45 -0.32; Zn 70: -0.26 2.81 0.10; O 127: -0.57 1.95 2.04; O 139: -2.11 2.04 -0.43; In 11: -1.36 1.32 -2.43; O 138: -2.34 -0.44 2.02; In 17: 2.04 1.57 -1.93; Zn 52: -2.53 1.47 1.45; O 141: 3.08 -0.11 1.21; O 75: 1.93 -2.74 -0.63; O 145: -2.16 -0.74 -2.70; O 114: 0.11 2.89 -2.13; Zn 24: -2.63 -2.20 -1.56; O 115: 3.29 -0.37 -2.19", "about_this_form": ["This form is a minimum in r²SCAN, but not in HSE06. Relaxing it in HSE06 in our DFT code led to another structure, with a move of 0.6 Å and a formation energy about 0.1 eV lower. All values here, HSE06's included, are at r²SCAN's structure.", "This form came from a search for H on metal, which usually isn't the lowest at this charge: in r²SCAN a hydroxyl beside a metal–metal bond is often lower.", "The film doesn't go back once this defect is undone, so its changes include a lasting rearrangement."], "atoms": [{"line": "O 1s of atom 138", "is": "the most changed O within 4 Å", "neighbours_(and_how_many_O_each_metal_has)": "Zn at 1.92 Å (3 O), Zn at 2.00 Å (5 O), In at 2.08 Å (4 O)", "from_the_defect_Å": 3.13, "in_the_perfect_film": "Zn at 1.90 Å (4 O), Zn at 1.93 Å (4 O), In at 2.03 Å (4 O)", "moved_from_there_Å": 0.44, "initial-state_shift_in_r²SCAN_eV": 0.41, "of_which_the_change_from_the_perfect_film_eV": 0.49, "shift_with_the_hole_eV": {"r²SCAN": 0.33, "LAK": 0.33, "HSE06": 0.34}}, {"line": "Zn 2p of atom 61", "is": "the nearest metal to an H on metal", "neighbours": "O at 1.92, 1.98 and 2.02 Å; H at 1.60 Å; nearest metal In at 2.85 Å", "from_the_defect_Å": 1.6, "in_the_perfect_film": "O at 1.90, 1.98, 2.01 and 2.10 Å; nearest metal In at 2.86 Å", "moved_from_there_Å": 0.32, "initial-state_shift_in_r²SCAN_eV": 0.71, "of_which_the_change_from_the_perfect_film_eV": 0.52, "shift_with_the_hole_eV": {"r²SCAN": 0.29, "LAK": 0.22, "HSE06": 0.25}}], "other_atoms_within_4_Å": {"columns": "the atom (and its neighbours), its distance from the defect in Å, its initial-state shift in r²SCAN, and the change in that from the perfect film, in eV", "rows": ["In 5 (4 O and 1 H, was 5 O) 2.25 -0.13 0.09", "O 130 (In3Zn) 2.45 -0.42 -0.45", "In 15 (6 O) 2.47 0.32 0.06", "O 83 (In3Zn) 2.56 -0.09 0.10", "O 92 (In2Zn2) 2.66 -0.08 -0.11", "O 91 (InZn3) 2.73 0.36 0.23", "Zn 70 (5 O) 2.82 -0.25 0.09", "O 127 (InZn3) 2.88 0.06 0.02", "O 139 (In2Zn2) 2.97 -0.18 0.10", "In 11 (6 O) 3.08 -0.28 -0.28", "In 17 (6 O) 3.22 -0.31 -0.34", "Zn 52 (5 O, was 4 O) 3.27 -0.17 0.24", "O 141 (In4) 3.31 -0.24 0.20", "O 75 (In2Zn) 3.41 -0.31 0.14", "O 145 (In2Zn, was In2Zn2) 3.53 -0.18 -0.20", "O 114 (In3Zn2) 3.59 -0.56 -0.24", "Zn 24 (4 O) 3.77 0.15 0.07", "O 115 (In3Zn) 3.97 -0.36 -0.30"]}, "initial-state_shifts_in_r²SCAN_of_the_cell's_84_O": {"mean_change_from_the_perfect_film_of_the_12_within_4_Å_eV": 0.0, "greatest_eV": {"here": 0.75, "at_the_same_sites_in_the_perfect_film": 0.76}, "number_over_+0.8_eV": {"here": 0, "at_the_same_sites_in_the_perfect_film": 0}}, "rough_addition_to_the_shifts_beside_the_defect_if_it_were_alone,_with_no_background_or_free_carriers,_as_a_point_charge_in_the_film's_calculated_static_permittivity_eV": -0.19, "mean_seconds_for_one_hole_on_16_vCPUs,_with_the_last_two_starting_from_r²SCAN's_orbitals": {"the start in PBEsol": 182, "r²SCAN": 351, "LAK": 516, "HSE06": 1810}, "run_times": ["r²SCAN ground state, with core levels and field gradients, in VASP, 2 runs (156 to 157 atoms): 355 to 508 s each on 16 vCPUs (AMD EPYC).", "single points with a core hole in r²SCAN, then LAK, then HSE06, in VASP, 2 runs (157 atoms): 2,409 to 3,315 s each on 16 vCPUs (Intel Xeon).", "LAK ground state, with core levels and field gradients, in VASP (157 atoms): 478 s on 16 vCPUs (Intel Xeon).", "HSE06 ground state, with core levels and field gradients, in VASP (157 atoms): 3,167 s on 16 vCPUs (AMD EPYC)."]}